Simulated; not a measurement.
{"material": "amorphous Mg₀.₉P₀.₁O₁.₁₅ on GaN", "family": "amorphous insulators on GaN and silicon carbide", "design": {"channel": "GaN", "host": "Mg", "guest": "P", "share": 0.1, "nitrogen": 0}, "what": "one cell of amorphous Mg₀.₉P₀.₁O₁.₁₅", "formula": "Mg54O69P6", "method": "Quenched from the melt with the learned potential PET-MAD, which also gave the vibrations, and relaxed with its cell in r²SCAN (our DFT code). The gap with vibrations is from one snapshot, so its difference from the gap at rest is noisy. A gap is at Γ. It passes over one filled level for every 20 anions, and up to as many empty ones that are spread over fewer than ten atoms. The optical permittivity is from r²SCAN in VASP.", "check_against_measurements": {"summary": "Barriers for holes were compared with 18 photoemission values from three groups, mostly of simple oxides on GaN. A change of insulator within one group's values was 0.63 eV off, against 1.03 eV for predicting no change, but among the metal oxides alone it was hardly better than predicting no change. Barriers for electrons failed the same check (1.6 eV off, no better than no change), and oxynitrides, the interface's own dipole and the other properties are unchecked.", "properties": {"barrier for holes": {"bar": "missed, with an error in a change of 0.63 eV, where 0.5 was allowed and predicting no change gives 1.03", "least_change_taken_as_resolved": "0.65 eV"}}, "failed": {"barrier for electrons": "an error in a change of 1.63 eV, against a bar of 0.50 and 1.60 for predicting no change"}}, "known_limit": "Against 12 measured cases on GaN and SiC, ten of this method's conduction edges were within about 0.8 eV, as often high as low. MgO's was about 3 eV too low, and that of an oxide of Al and Ti 1.5 eV too high. So a change in the barrier for electrons between insulators was no better than predicting none.", "caveats": ["By our own rule, a cell is partly crystallised if its cations' strongest Bragg peak is over half a perfect crystal's. Glassy ones have 0.15 to 0.4 of it, and some lie between.", "The hybrid's gaps of these glasses can miss those of real films by about 2 eV either way. Silica's is 9.9 eV against a measured 8.9 (Afanas'ev and Stesmans, 2000), and MgO's barriers on GaN are 2.3 eV for holes and 0.1 for electrons, against a measured 1.2 and 2.8 (Supardan and colleagues, 2019)."], "quench_ps": 14.1, "partly_crystallised": false, "density_g_cm3": 2.733, "optical_permittivity_zz": 2.678, "gap_ev": {"r2scan": 3.448, "hse06": 4.465, "dielectric_dependent_pbe0": 6.359, "dielectric_dependent_pbe0_with_vibrations": 6.149}, "cations": {"Mg": {"anions_around": 4.389, "median_bond_angstrom": 2.009}, "P": {"anions_around": 4.0, "median_bond_angstrom": 1.542}}, "largest_force_left_ev_angstrom": 0.048, "structure_from_learned_potential": {"lattice_angstrom": [[11.653, 0.0, 0.0], [0.0, 11.653, 0.0], [0.0, 0.0, 11.653]], "sites_fractional": [["P", 0.8727, 0.7151, 0.43], ["O", 0.3231, 0.2671, 0.699], ["O", 0.5098, 0.6798, 0.9266], ["O", 0.0019, 0.6806, 0.414], ["Mg", 0.6657, 0.3337, 0.3912], ["O", 0.2449, 0.6278, 0.4326], ["O", 0.1118, 0.6463, 0.6656], ["Mg", 0.1684, 0.6727, 0.0706], ["O", 0.6533, 0.1854, 0.328], ["Mg", 0.1517, 0.7616, 0.4752], ["Mg", 0.6244, 0.0585, 0.724], ["Mg", 0.7373, 0.2941, 0.6736], ["Mg", 0.8861, 0.9483, 0.6045], ["Mg", 0.0071, 0.074, 0.839], ["Mg", 0.2603, 0.172, 0.831], ["Mg", 0.9945, 0.6772, 0.229], ["O", 0.6625, 0.6614, 0.6967], ["O", 0.3181, 0.9026, 0.9509], ["Mg", 0.5558, 0.0796, 0.2447], ["Mg", 0.6917, 0.8002, 0.6183], ["O", 0.161, 0.8093, 0.8373], ["O", 0.1238, 0.8917, 0.3712], ["O", 0.8964, 0.2785, 0.6148], ["O", 0.8583, 0.0376, 0.4682], ["Mg", 0.1043, 0.5331, 0.4039], ["Mg", 0.9785, 0.9842, 0.3624], ["O", 0.5532, 0.8398, 0.5241], ["Mg", 0.1574, 0.4292, 0.1695], ["O", 0.0678, 0.6098, 0.9501], ["O", 0.0284, 0.3828, 0.0681], ["O", 0.2253, 0.8303, 0.601], ["Mg", 0.6097, 0.3446, 0.8683], ["O", 0.4673, 0.5341, 0.6246], ["O", 0.7755, 0.8854, 0.0931], ["Mg", 0.2586, 0.7197, 0.7248], ["Mg", 0.9451, 0.518, 0.0207], ["O", 0.6039, 0.4316, 0.2642], ["O", 0.3046, 0.5759, 0.8117], ["O", 0.0169, 0.0352, 0.6645], ["O", 0.407, 0.8474, 0.3709], ["Mg", 0.1161, 0.9074, 0.2031], ["Mg", 0.6942, 0.0732, 0.4496], ["O", 0.8492, 0.7837, 0.3184], ["O", 0.0021, 0.496, 0.552], ["O", 0.0811, 0.3905, 0.3256], ["O", 0.4182, 0.7966, 0.7293], ["Mg", 0.9755, 0.155, 0.5299], ["O", 0.611, 0.9421, 0.3435], ["Mg", 0.0098, 0.7172, 0.8378], ["O", 0.2577, 0.4327, 0.589], ["O", 0.2577, 0.4493, 0.0225], ["O", 0.977, 0.0003, 0.1881], ["Mg", 0.7781, 0.928, 0.8541], ["O", 0.677, 0.1994, 0.8042], ["Mg", 0.935, 0.3815, 0.22], ["O", 0.6933, 0.4345, 0.7599], ["P", 0.4804, 0.4443, 0.2161], ["Mg", 0.3632, 0.5302, 0.494], ["O", 0.4561, 0.403, 0.883], ["O", 0.6861, 0.3397, 0.0234], ["Mg", 0.698, 0.8084, 0.2264], ["Mg", 0.6292, 0.9605, 0.0356], ["P", 0.0257, 0.5489, 0.6703], ["O", 0.1452, 0.5923, 0.2218], ["O", 0.4052, 0.5055, 0.3074], ["O", 0.1052, 0.9775, 0.9513], ["Mg", 0.8619, 0.4104, 0.494], ["Mg", 0.7909, 0.7246, 0.0207], ["O", 0.0944, 0.2187, 0.8515], ["O", 0.2361, 0.0099, 0.7864], ["Mg", 0.8292, 0.0554, 0.129], ["Mg", 0.1354, 0.2643, 0.014], ["O", 0.0682, 0.4529, 0.7531], ["P", 0.2562, 0.3011, 0.5883], ["O", 0.4945, 0.5195, 0.106], ["Mg", 0.7692, 0.5759, 0.7938], ["Mg", 0.6761, 0.5092, 0.0444], ["O", 0.0505, 0.786, 0.1151], ["Mg", 0.0282, 0.2965, 0.7177], ["Mg", 0.4738, 0.8443, 0.8791], ["Mg", 0.3813, 0.3331, 0.0145], ["O", 0.2604, 0.9759, 0.1872], ["O", 0.4312, 0.3292, 0.1784], ["O", 0.3131, 0.2642, 0.4744], ["O", 0.058, 0.1356, 0.3836], ["Mg", 0.3929, 0.5561, 0.9581], ["O", 0.5237, 0.8683, 0.117], ["O", 0.3345, 0.7041, 0.1188], ["Mg", 0.0216, 0.1601, 0.2193], ["Mg", 0.3063, 0.1358, 0.1608], ["O", 0.32, 0.0237, 0.5272], ["Mg", 0.1721, 0.2543, 0.3602], ["Mg", 0.3873, 0.8761, 0.5837], ["O", 0.8113, 0.3909, 0.3318], ["O", 0.801, 0.5728, 0.9527], ["P", 0.5369, 0.8385, 0.3922], ["Mg", 0.755, 0.5486, 0.2761], ["O", 0.8548, 0.79, 0.5372], ["Mg", 0.2989, 0.6413, 0.2732], ["O", 0.5798, 0.1107, 0.5671], ["O", 0.5867, 0.7318, 0.3368], ["O", 0.7978, 0.6078, 0.4355], ["O", 0.1352, 0.2499, 0.5918], ["O", 0.606, 0.9514, 0.8732], ["O", 0.8653, 0.0559, 0.9399], ["O", 0.3, 0.1921, 0.9914], ["O", 0.8749, 0.2171, 0.1668], ["Mg", 0.2888, 0.978, 0.3604], ["Mg", 0.6311, 0.5107, 0.6206], ["Mg", 0.9574, 0.9012, 0.03], ["O", 0.6966, 0.3874, 0.5376], ["Mg", 0.7132, 0.2614, 0.1798], ["O", 0.8957, 0.552, 0.1808], ["O", 0.8867, 0.809, 0.9001], ["P", 0.2063, 0.9238, 0.8839], ["O", 0.4029, 0.1057, 0.3059], ["O", 0.6827, 0.656, 0.1411], ["O", 0.664, 0.1073, 0.1031], ["O", 0.1718, 0.2329, 0.1854], ["O", 0.7482, 0.941, 0.6906], ["Mg", 0.4345, 0.1343, 0.4769], ["Mg", 0.1804, 0.9891, 0.6198], ["O", 0.9191, 0.6044, 0.7252], ["Mg", 0.5183, 0.698, 0.0983], ["Mg", 0.3779, 0.4412, 0.7352], ["Mg", 0.3588, 0.8706, 0.1148], ["Mg", 0.5018, 0.6544, 0.7525], ["Mg", 0.17, 0.5012, 0.885], ["Mg", 0.7479, 0.1858, 0.9569]]}, "structure_after_r2scan": {"lattice_angstrom": [[11.593, 0.001, -0.205], [0.001, 12.075, 0.13], [-0.205, 0.13, 11.301]], "sites_fractional": [["P", 0.8721, 0.7133, 0.428], ["O", 0.3244, 0.2642, 0.7061], ["O", 0.5287, 0.6537, 0.9336], ["O", 0.0028, 0.6813, 0.4171], ["Mg", 0.6633, 0.3323, 0.3935], ["O", 0.2452, 0.6322, 0.4384], ["O", 0.118, 0.6396, 0.6584], ["Mg", 0.1668, 0.6879, 0.0693], ["O", 0.6584, 0.19, 0.3298], ["Mg", 0.1506, 0.7592, 0.482], ["Mg", 0.6287, 0.0658, 0.7273], ["Mg", 0.7434, 0.3011, 0.6788], ["Mg", 0.8849, 0.9423, 0.6025], ["Mg", 0.0076, 0.0738, 0.836], ["Mg", 0.2593, 0.1633, 0.8343], ["Mg", 0.9924, 0.6781, 0.228], ["O", 0.6641, 0.66, 0.6867], ["O", 0.315, 0.8961, 0.9579], ["Mg", 0.5539, 0.0976, 0.2432], ["Mg", 0.6866, 0.8018, 0.6154], ["O", 0.1576, 0.8084, 0.838], ["O", 0.1206, 0.8977, 0.3838], ["O", 0.8986, 0.2743, 0.6153], ["O", 0.8549, 0.0359, 0.4653], ["Mg", 0.1062, 0.5357, 0.4035], ["Mg", 0.9786, 0.9905, 0.3656], ["O", 0.541, 0.8447, 0.5175], ["Mg", 0.1604, 0.4417, 0.168], ["O", 0.0704, 0.6135, 0.9512], ["O", 0.0292, 0.3916, 0.0619], ["O", 0.2298, 0.8281, 0.6075], ["Mg", 0.6154, 0.3429, 0.8734], ["O", 0.4685, 0.5304, 0.6298], ["O", 0.7683, 0.8861, 0.0833], ["Mg", 0.261, 0.7159, 0.733], ["Mg", 0.9435, 0.5257, 0.0196], ["O", 0.5967, 0.4539, 0.2968], ["O", 0.3042, 0.5715, 0.8174], ["O", 0.0178, 0.0293, 0.6606], ["O", 0.4033, 0.856, 0.3399], ["Mg", 0.1094, 0.9055, 0.2088], ["Mg", 0.6918, 0.0734, 0.4528], ["O", 0.8501, 0.7807, 0.3113], ["O", 0.0021, 0.4927, 0.5488], ["O", 0.0886, 0.3955, 0.3243], ["O", 0.423, 0.7855, 0.743], ["Mg", 0.9715, 0.1511, 0.5324], ["O", 0.6057, 0.9503, 0.3366], ["Mg", 0.0056, 0.7196, 0.8372], ["O", 0.2614, 0.4248, 0.5859], ["O", 0.2596, 0.4322, 0.024], ["O", 0.9715, 0.9977, 0.1885], ["Mg", 0.7739, 0.9291, 0.854], ["O", 0.688, 0.2047, 0.8109], ["Mg", 0.9426, 0.3885, 0.2156], ["O", 0.6968, 0.4367, 0.7636], ["P", 0.4782, 0.4503, 0.2322], ["Mg", 0.3609, 0.5292, 0.4962], ["O", 0.4621, 0.4012, 0.8906], ["O", 0.6893, 0.3542, 0.0332], ["Mg", 0.7014, 0.8042, 0.2204], ["Mg", 0.6199, 0.9681, 0.0312], ["P", 0.0294, 0.5479, 0.6679], ["O", 0.1443, 0.597, 0.2196], ["O", 0.3894, 0.5018, 0.3153], ["O", 0.1032, 0.9727, 0.9492], ["Mg", 0.868, 0.4013, 0.4887], ["Mg", 0.7836, 0.7282, 0.0129], ["O", 0.0945, 0.2144, 0.853], ["O", 0.2361, 0.0054, 0.7859], ["Mg", 0.8208, 0.0451, 0.1253], ["Mg", 0.1419, 0.2773, 0.0128], ["O", 0.0707, 0.4535, 0.7563], ["P", 0.2578, 0.2975, 0.5891], ["O", 0.4886, 0.5242, 0.1194], ["Mg", 0.7745, 0.5758, 0.7859], ["Mg", 0.6599, 0.5256, 0.0225], ["O", 0.0457, 0.7893, 0.1161], ["Mg", 0.0339, 0.3015, 0.7175], ["Mg", 0.4784, 0.8355, 0.8978], ["Mg", 0.3906, 0.3258, 0.0237], ["O", 0.252, 0.9727, 0.1864], ["O", 0.4444, 0.3346, 0.1942], ["O", 0.3118, 0.2574, 0.4752], ["O", 0.0482, 0.1409, 0.3799], ["Mg", 0.3988, 0.5436, 0.962], ["O", 0.5197, 0.8555, 0.0859], ["O", 0.3342, 0.7068, 0.1237], ["Mg", 0.0162, 0.1542, 0.2051], ["Mg", 0.2944, 0.126, 0.1577], ["O", 0.3236, 0.0174, 0.5303], ["Mg", 0.1653, 0.2542, 0.3577], ["Mg", 0.39, 0.8773, 0.6018], ["O", 0.8112, 0.3772, 0.3185], ["O", 0.8005, 0.5828, 0.9495], ["P", 0.5311, 0.8488, 0.3801], ["Mg", 0.7551, 0.5434, 0.2693], ["O", 0.8521, 0.7871, 0.5352], ["Mg", 0.2974, 0.6423, 0.2772], ["O", 0.5793, 0.1171, 0.5676], ["O", 0.5825, 0.7456, 0.328], ["O", 0.7988, 0.6084, 0.4303], ["O", 0.1345, 0.2525, 0.5904], ["O", 0.6009, 0.9531, 0.8642], ["O", 0.8677, 0.0499, 0.936], ["O", 0.3086, 0.191, 0.9951], ["O", 0.8719, 0.2069, 0.132], ["Mg", 0.2877, 0.9786, 0.3617], ["Mg", 0.6324, 0.511, 0.6143], ["Mg", 0.9539, 0.9035, 0.0244], ["O", 0.7056, 0.3926, 0.5371], ["Mg", 0.7259, 0.2646, 0.1841], ["O", 0.902, 0.5507, 0.1859], ["O", 0.8828, 0.8095, 0.894], ["P", 0.2042, 0.9197, 0.8847], ["O", 0.4002, 0.1054, 0.303], ["O", 0.6854, 0.6563, 0.1413], ["O", 0.6588, 0.1066, 0.103], ["O", 0.1649, 0.2254, 0.1821], ["O", 0.7443, 0.9416, 0.6833], ["Mg", 0.43, 0.1319, 0.4793], ["Mg", 0.179, 0.9806, 0.6142], ["O", 0.9246, 0.6039, 0.721], ["Mg", 0.5161, 0.6926, 0.1084], ["Mg", 0.3764, 0.4406, 0.7401], ["Mg", 0.3609, 0.8684, 0.1319], ["Mg", 0.5093, 0.6487, 0.7549], ["Mg", 0.1692, 0.504, 0.8924], ["Mg", 0.7753, 0.1973, 0.9675]]}, "run_times": ["r²SCAN and HSE06 on the channel's crystal in our DFT code (4 atoms): 11 s on 16 vCPUs (Intel Xeon).", "melt, quench and vibrations of the glass with PET-MAD, 6 runs (129 atoms): 1,423 to 2,950 s each on 4 vCPUs (AMD EPYC, Intel Xeon).", "r²SCAN relaxation of the glass in our DFT code, 6 runs (129 atoms): 160 to 413 s each on 16 vCPUs (Intel Xeon).", "levels of the glass in our DFT code, once with HSE06 and twice with dielectric-dependent PBE0, 6 runs (129 atoms): 601 to 779 s each on 16 vCPUs (Intel Xeon).", "melt and quench of the insulator on the channel with PET-MAD, 10 runs (310 atoms): 1,066 to 3,032 s each on 16 vCPUs (AMD EPYC, Intel Xeon).", "r²SCAN relaxation of the stack in our DFT code, 10 runs (400 atoms): 438 to 1,544 s each on 16 vCPUs (Intel Xeon)."]}